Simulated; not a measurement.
{"formula": "PaReAl2", "space_group": "P2_1/m", "property": "orbital make-up of the electronic states", "method": {"name": "r²SCAN, with Löwdin's projections of the states", "program": "our DFT code", "known_error": "In our tests on 61 crystals, our DFT code and VASP agreed within 0.05 eV on a centre and 1 point on a share nine times in ten, but another choice of orbitals often changes a share by 10 to 60% of itself, and typically moves a centre by 0.1 eV, or by 0.3 for an early metal's d and 0.7 for a metal's p."}, "notes": ["Our DFT code projects the states on free atoms' orbitals, made orthogonal by Löwdin's method, and our own script averages over energy, so counts and shares are approximate.", "A shell's centre is the mean energy of the middle 80% of its filled states, over all its element's atoms, and its marks are the means around their 10% and 90% points. Its count includes its share of the bonds, so a formally empty shell has one too.", "Energies are from the Fermi level, and states are counted down to −12 eV, or −17 for Pa 6d and Al 3p. A shell may have gaps between its marks, so its centre is a mean and needn't be a level. Weight in a distant band can pull a mark far out, and the centre too.", "In reality the 5f states of Pa are much changed by spin–orbit coupling and by correlation, which are left out, so their figures are only a rough guide.", "Densities of states are of both spins, and are converged to about 5%, except beside narrow peaks and in dips. Those at the Fermi level are averaged over about 0.1 eV, so beside a steep edge they take in its tail.", "The rest of the states lies in shells that aren't named, such as most elements' outer s, or in no orbital, as between the atoms. Most metals' empty p shells aren't projected on, so their neighbours' counts and shares take in part of that weight.", "The d shell of Pa is wide enough to take in part of the neighbours' states, so its weight in the filled states and at the Fermi level can be too high.", "These states are calculated without spin–orbit coupling, which would split Re 5d.", "The remaining notes are on the crystal's structure and ground state.", "Few compounds of Pa have been made, so a missing competing phase is likelier than usual.", "DFT can miss strong correlation in the 5f bands of protactinium, so the real states at the Fermi level may be quite different."], "structure": {"cell": {"a": 4.453, "b": 6.977, "c": 5.067, "beta": 107.89}, "sites": [["Pa", "2e", 0.0333, 0.25, 0.1514], ["Re", "2e", 0.863, 0.25, 0.61], ["Al", "4f", 0.401, 0.0561, 0.7195]], "relaxed_in": "r²SCAN", "starting_structure": "a calculated one from the Open Quantum Materials Database"}, "values": {"filled_shells": {"Pa 6d": {"electrons_per_atom": 3.3, "centre_eV": -3.19, "lower_mark_eV": -6.4, "upper_mark_eV": -0.8}, "Pa 5f": {"electrons_per_atom": 1.7, "centre_eV": -1.38, "lower_mark_eV": -3.4, "upper_mark_eV": -0.2}, "Re 5d": {"electrons_per_atom": 6.1, "centre_eV": -2.52, "lower_mark_eV": -4.6, "upper_mark_eV": -0.8}, "Al 3p": {"electrons_per_atom": 1.9, "centre_eV": -3.27, "lower_mark_eV": -6.5, "upper_mark_eV": -1.0}}, "states_at_the_fermi_level_per_eV_per_atom": 0.61, "mean_states_per_eV_per_atom_in_ranges_from_the_fermi_level": {"−1.5 to 0 eV": 0.65, "−0.3 to 0 eV": 0.58, "0 to 0.3 eV": 0.77, "0 to 1.5 eV": 1.61}, "shares_at_the_fermi_level_percent": {"Pa 5f": 41, "Pa 6d": 18, "Re 5d": 17, "Al 3p": 14, "the rest": 9}, "states_at_the_fermi_level_per_eV_per_atom_of_its_element": {"Pa 6d": 0.45, "Pa 5f": 1.0, "Re 5d": 0.41, "Al 3p": 0.17}}, "ground_state": {"method": "r²SCAN", "program": "our DFT code", "energy_above_hull_meV_per_atom": 6, "magnetic_order": "none"}, "notes_on_the_results": {"notes": ["Within 1.5 eV of the Fermi level the density of states, per eV and atom and averaged over about 0.1 eV, is highest (2.72) at +1.15 eV. Within 1.5 eV of the Fermi level it is lowest (0.52) at −0.60 eV."]}, "run_times": {"this_property": ["Our DFT code, r²SCAN single point with density of states (8 atoms, 360 k-points, 2,240-point k-mesh for the density of states): 49 s on 16 vCPUs (Intel Xeon)."]}}